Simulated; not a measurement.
{"formula": "CsLi2Br3", "space_group": "Immm", "property": "band gap under pressure", "method": {"name": "r²SCAN+rVV10, from cells of slightly less and more volume with the shape and atoms relaxed, at 0 K", "program": "our DFT code", "known_error": "In our tests of r²SCAN on nine mostly stiff crystals without moments, the gap's dE/d ln V was on average 1.0 eV from the measured one and its dE/dP 7 meV per GPa, though a soft crystal's error per GPa can be many times that."}, "notes": ["The remaining notes are on the crystal's structure and ground state.", "The gap of a halide in r²SCAN+rVV10 is typically 25 to 35% too narrow, by our tests."], "values": {"gap_slope_with_pressure_meV_per_GPa": 158, "gap_slope_with_log_volume_eV": -3.29, "least_direct_gap_slope_with_log_volume_eV": -3.29, "hydrostatic_bulk_modulus_GPa": 20.8}, "structure": {"cell": {"a": 4.655, "b": 5.577, "c": 13.09}, "sites": [["Cs", "2a", 0, 0, 0], ["Li", "4i", 0, 0, 0.3076], ["Br", "2c", 0.5, 0.5, 0], ["Br", "4j", 0.5, 0, 0.221]], "relaxed_in": "r²SCAN+rVV10", "starting_structure": "a calculated one from the Materials Project"}, "ground_state": {"method": "r²SCAN+rVV10", "program": "our DFT code", "energy_above_hull_meV_per_atom": 4, "band_gap_eV": 5.08, "magnetic_order": "none"}, "repeats": [{"of": "a calculation under pressure", "report": ["This is VASP's calculation of the response to pressure, in r²SCAN+rVV10, after the crystal was relaxed again.", "Under pressure: with 2% less and more volume (steps of 0.02 in ln V), and the shape and atoms relaxed, the pressure changes by +0.44 and −0.40 GPa, which is a bulk modulus of 21.1 GPa.", "The r²SCAN+rVV10 gap changes by +63 meV when squeezed and by −62 meV when stretched, so dE/d ln V is −3.12 eV and dE/dP is 147.8 meV per GPa.", "The gap stays direct, so the least direct gap has the same slope.", "In our tests in r²SCAN, its moduli then differed from our DFT code's by 3 to 7%.", "To allow for noise, this repeat takes a kink 1.5 times as large as a first run would. It may leave a strained cell's shape less fully relaxed, and doesn't refine its search for the band edges."], "run_times": {"this_calculation": ["The learned potential PET-OMat, finite-difference Hessian to precondition DFT's relaxation, 6 runs (6 atoms): 7 to 11 s each on 4 vCPUs (AMD EPYC), summing to 52 s."]}}], "notes_on_the_results": {"notes": ["With 2% less and more volume (steps of 0.02 in ln V), and the shape and atoms relaxed, the pressure changes by +0.43 and −0.40 GPa, which is a bulk modulus of 20.8 GPa. Each 1% of volume changes a by 0.08%, b by 0.46% and c by 0.47%.", "The r²SCAN+rVV10 gap changes by +66 meV when squeezed and by −65 meV when stretched, so dE/d ln V is −3.29 eV and dE/dP is 158.5 meV per GPa.", "The gap stays direct, so the least direct gap has nearly the same slope."]}, "run_times": {"this_property": ["Our DFT code, r²SCAN+rVV10 relaxation in a fixed cell, 8 runs (6 atoms, 240 k-points): from 4 s to 11 s (both of those: 3 steps) on 16 vCPUs, summing to 61 s.", "Our DFT code, r²SCAN+rVV10 single point with band energies, 3 runs (6 atoms, 48 k-points, bands at 45 k-points): 10 to 11 s each on 4 vCPUs (Intel Xeon), summing to 32 s.", "Together these used 18 vCPU-minutes."]}}